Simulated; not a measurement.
{"reaction": "Zn(tfac)2 → Zn(tfac) + tfac", "what": "Loss of tfac from bis(trifluoroacetylacetonato)zinc as a radical, in the gas", "ligands": {"tfac": "trifluoroacetylacetonato"}, "about": "Each species is calculated as one uncharged molecule in vacuum, in its lowest form found, whatever its form in a real solid, liquid or vapour. Molecules are chosen to fill series, and some have never been made.", "series": ["Loss of tfac from M(tfac)2 as a radical, in the gas", "Loss of X from ZnX2 as a radical, in the gas"], "method": {"program": "The DFT code, in Gaussian basis sets, with all electrons and scalar relativity (X2C).", "structures": "Shapes, conformers and spins were searched with the learned potential OrbMol-v2. The lowest few of each spin were then relaxed in PBE0-D3(BJ), which also gave the harmonic vibrations. That used x2c-TZVPPall on C and H, and the energies' basis on other atoms.", "energies": "Single points on those structures, each with a search for lower electronic states, in x2c-TZVPPall (quadruple zeta from K on) with added diffuse functions, and with no counterpoise correction. Open shells are unrestricted, and so is a singlet where that lowers it. Each species has the spin that is lowest in ωB97M-V, which is the main method. ωB97M(2) is a double hybrid.", "CCSD(T)": "On restricted Hartree–Fock orbitals, in x2c-TZVPPall, plus MP2's change on going to x2c-QZVPPall with added diffuse functions. Hf to Hg instead have cc-pwCVTZ-PP and cc-pwCVQZ-PP, with core potentials. The valence is correlated, with any shells just under it, and the rest is frozen. It isn't extrapolated to a complete basis.", "thermal_terms": "An ideal gas at 1 bar, of rigid rotors with PBE0-D3(BJ)'s unscaled harmonic vibrations. The entropy of modes under about 100 cm⁻¹ is damped by Grimme's formula. Only one conformer counts, so entropies and free energies of floppy molecules are rough. All the methods share these terms, and the spin–orbit shift.", "charges_and_bond_orders": "Intrinsic charges and spin populations come from the DFT code's own form of intrinsic atomic orbitals, and bond orders are Wiberg–Mayer indices in similar orbitals.", "spin_orbit_coupling": "Only degenerate radicals' first-order lowering is counted, from their PBE0 orbitals, or for a free atom from the DFT code's built-in PBE atom."}, "check_against_measurements": "This reaction counts as unchecked, as the check had too few cases like it. On 36 measured main-group bond enthalpies (nearly all to H, halogens or alkyls, and none of them to Ga or In), ωB97M-V is off by a mean of 10 kJ/mol (3.1%), and passes the marks that were set beforehand.", "check_of_the_search": "Of 139 random reactions that were searched again, with 2.5 times the effort and other random starts, 0 of 263 species and 2 of 32 saddles came out over 4 kJ/mol lower. The largest fall in a barrier was 41 kJ/mol (13%). The reaction enthalpies moved by a mean of 0.1 kJ/mol (0.04%). That leaves out 1 whose repeat hadn't ended.", "products_less_reactants": {"enthalpy_at_298_K_kJ_per_mol": {"ωB97M-V": 422.8, "PBE0-D3(BJ)": 413.6, "r²SCAN-D4": 416.3, "ωB97M(2)": 428.5, "CCSD(T)": 441.2}, "agreement": "The 5 values agree on its sign. They span 28 kJ/mol, or 7% of ωB97M-V's.", "its_parts_kJ_per_mol": {"ωB97M-V electronic energy": 433.9, "spin–orbit shift": 0.0, "PBE0-D3(BJ) zero-point energy": -11.5, "heating to 298 K": 0.4}, "PBE0-D3(BJ)_entropy_at_298_K_J_per_mol_K": 216, "ωB97M-V_Gibbs_energy_at_1_bar_kJ_per_mol": {"298 K": 358, "500 K": 312, "700 K": 266}, "D3(BJ)_dispersion's_part_of_PBE0's_value_kJ_per_mol": 11.2}, "the_broken_bond_in_PBE0-D3(BJ)": {"ligand": "tfac", "binds": "by 2 of its 2 possible donor atoms", "distances_Å": {"Zn–O": [1.939, 1.939]}, "sum_of_those_bonds'_orders": 0.42, "ligand's_intrinsic_charge_e": -0.77, "ligand's_Bader_charge_e": -0.7, "electronic_energy_to_part_the_unrelaxed_fragments_kJ_per_mol": 477, "their_relaxation_afterwards_kJ_per_mol": {"the rest": -2, "the ligand": -51}}, "ceilings_on_the_rate": {"method": "A rough ceiling, as no path was searched: the equilibrium constant, times the rate at which the two products would rejoin if every collision of hard spheres 5 Å across did so, and at most kT/h. A barrier to rejoining, a change of spin or the need to line up makes the real rate lower, perhaps by powers of ten. It's the forward rate alone, in the high-pressure limit, so a small molecule at a reactor's pressure can be far slower, and a surface far faster. The rates aren't checked against measurements, and an error of 10 kJ/mol changes one 8-fold at 300 °C. The methods share their entropies, whose error can be tenfold too, and isn't in the spread.", "200 °C": {"log10_of_the_rate_per_s": {"ωB97M-V": -25.6, "PBE0-D3(BJ)": -24.5, "r²SCAN-D4": -24.8, "ωB97M(2)": -26.2, "CCSD(T)": -27.6}, "spread_across_methods_in_powers_of_ten": 3.0, "in_ωB97M-V": {"set_by": "the products' parting", "ΔH_kJ_per_mol": 421, "log10_of_the_prefactor_of_exp(−ΔH/RT)_per_s": 21.0}}, "300 °C": {"log10_of_the_rate_per_s": {"ωB97M-V": -17.4, "PBE0-D3(BJ)": -16.5, "r²SCAN-D4": -16.8, "ωB97M(2)": -17.9, "CCSD(T)": -19.0}, "spread_across_methods_in_powers_of_ten": 2.5, "in_ωB97M-V": {"set_by": "the products' parting", "ΔH_kJ_per_mol": 420, "log10_of_the_prefactor_of_exp(−ΔH/RT)_per_s": 20.9}}, "400 °C": {"log10_of_the_rate_per_s": {"ωB97M-V": -11.6, "PBE0-D3(BJ)": -10.9, "r²SCAN-D4": -11.1, "ωB97M(2)": -12.1, "CCSD(T)": -13.1}, "spread_across_methods_in_powers_of_ten": 2.1, "in_ωB97M-V": {"set_by": "the products' parting", "ΔH_kJ_per_mol": 419, "log10_of_the_prefactor_of_exp(−ΔH/RT)_per_s": 20.9}}}, "species": [{"species": "Zn(tfac)2", "name": "bis(trifluoroacetylacetonato)zinc", "formula": "C10H8F6O4Zn", "spin": "singlet", "starts_relaxed": {"by the learned potential": 32, "by DFT, until clearly higher": 3}, "in_PBE0-D3(BJ)": {"bonds_to_the_centre": [{"ligand": "tfac", "count": 2, "binds": "by 2 of its 2 possible donor atoms", "distances_Å": {"Zn–O": [1.939, 1.939]}, "sum_of_those_bonds'_orders": 0.42, "ligand's_intrinsic_charge_e": -0.77}], "angles_degrees": {"O–Zn–O": [96, 116, 117]}, "centre's_charge_e": {"intrinsic": 1.54, "Bader": 1.4}, "dipole_moment_D": 4.16, "highest_filled_level_eV": -7.52, "orbital_gap_eV": 5.27, "zero_point_energy_kJ_per_mol": 473.4, "entropy_at_298_K_J_per_mol_K": 651, "strongest_harmonic_infrared_bands_[cm⁻¹,km/mol]": [[1197, 458], [1335, 777], [1522, 457], [1588, 604], [1674, 1176]], "atoms_Å": "Zn 0.000 0.000 0.000; F -2.643 -3.570 -1.181; C -2.941 -2.412 -1.772; F -3.269 -2.676 -3.039; F -4.019 -1.907 -1.170; C -1.761 -1.435 -1.647; O -1.458 -1.199 -0.447; C -1.188 -0.942 -2.806; C -0.108 -0.037 -2.840; C 0.420 0.410 -4.166; O 0.473 0.441 -1.828; H -1.596 -1.272 -3.747; H 0.405 1.501 -4.205; H -0.146 0.004 -5.001; H 1.464 0.102 -4.250; F 3.970 -0.901 2.143; C 2.882 -0.898 2.915; F 3.213 -0.337 4.080; F 2.544 -2.165 3.156; C 1.732 -0.169 2.202; O 1.425 -0.713 1.106; C 1.186 0.949 2.805; C 0.136 1.717 2.261; C -0.358 2.908 3.020; O -0.440 1.488 1.163; H 1.591 1.255 3.755; H 0.158 3.045 3.967; H -0.229 3.798 2.401; H -1.429 2.795 3.197"}}, {"species": "Zn(tfac)", "name": "(trifluoroacetylacetonato)zinc", "formula": "C5H4F3O2Zn", "spin": "doublet", "⟨S²⟩_in_ωB97M-V": 0.751, "starts_relaxed": {"by the learned potential": 24, "by DFT, until clearly higher": 2}, "in_PBE0-D3(BJ)": {"bonds_to_the_centre": [{"ligand": "tfac", "count": 1, "binds": "by 2 of its 2 possible donor atoms", "distances_Å": {"Zn–O": [1.98, 1.982]}, "sum_of_those_bonds'_orders": 0.38, "ligand's_intrinsic_charge_e": -0.86}], "angles_degrees": {"O–Zn–O": [93]}, "centre's_charge_e": {"intrinsic": 0.86, "Bader": 0.72}, "centre's_intrinsic_spin_population": 0.84, "dipole_moment_D": 3.18, "highest_filled_level_eV": -5.78, "orbital_gap_eV": 3.2, "zero_point_energy_kJ_per_mol": 235.2, "entropy_at_298_K_J_per_mol_K": 450, "strongest_harmonic_infrared_bands_[cm⁻¹,km/mol]": [[1196, 248], [1219, 192], [1330, 396], [1585, 264], [1676, 529]], "atoms_Å": "Zn 0.000 0.000 0.000; F 5.244 0.334 -0.301; C 4.227 -0.268 0.321; F 4.361 -1.582 0.138; F 4.347 -0.019 1.626; C 2.851 0.199 -0.182; O 1.900 -0.376 0.414; C 2.807 1.151 -1.184; C 1.619 1.666 -1.738; C 1.714 2.693 -2.823; O 0.451 1.332 -1.397; H 3.743 1.523 -1.567; H 1.165 3.585 -2.517; H 1.221 2.308 -3.718; H 2.741 2.959 -3.060"}}, {"species": "tfac", "name": "the neutral radical of the trifluoroacetylacetonato ligand", "formula": "C5H4F3O2", "smiles": "CC(=O)C=C([O])C(F)(F)F", "spin": "doublet", "⟨S²⟩_in_ωB97M-V": 0.773}], "run_times": ["search over shapes, conformers and spins, with the learned potential OrbMol-v2, 3 runs (14 to 29 atoms): 42 to 155 s each on 4 vCPUs (AMD EPYC).", "PBE0-D3(BJ) relaxations and vibrations, in the DFT code (29 atoms): 881 s on 16 vCPUs (AMD EPYC).", "single points in four functionals, with PBE0's charges and bond orders, in the DFT code (29 atoms): 196 s on 16 vCPUs (AMD EPYC).", "PBE0-D3(BJ) relaxations and vibrations, in the DFT code, 2 runs (14 to 15 atoms): 89 to 421 s each on 8 vCPUs (AMD EPYC).", "single points in four functionals, with PBE0's charges and bond orders, in the DFT code, 2 runs (14 to 15 atoms): 87 to 135 s each on 8 vCPUs (AMD EPYC).", "CCSD(T) in a triple-zeta basis, and MP2 in a quadruple-zeta one, in the DFT code, 2 runs (15 to 29 atoms): 49 to 148 s each on one H200.", "CCSD(T) in a triple-zeta basis, and MP2 in a quadruple-zeta one, in the DFT code, in which at least one calculation stopped for want of memory (14 atoms): 217 s on 16 vCPUs (AMD EPYC).", "CCSD(T) in a triple-zeta basis, and MP2 in a quadruple-zeta one, in the DFT code (14 atoms): 1,114 s on 32 vCPUs (AMD EPYC).", "PBE0-D3(BJ) single points of the two unrelaxed fragments, in the DFT code (14 atoms): 21 s on 8 vCPUs (AMD EPYC)."]}